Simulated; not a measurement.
{"material": "amorphous Hf₅₉Ta₃₁Sc₁₀ oxide", "family": "amorphous high-κ oxides", "design": {"base": "Hf", "second": "Sc", "second_percent": 10, "third": "Ta", "third_percent": 31, "fourth": null, "fourth_percent": 0, "nitrogen": 0}, "nominal_atomic_percent": {"Hf": 19.0, "O": 67.79, "Sc": 3.22, "Ta": 9.98}, "method": "One cell of this glass, which learned potentials quenched from the melt and DFT then relaxed. One cell's values scatter about the glass's. Springs kept the hot anions from pairing. So fast a quench leaves more disorder than a real glass has, and the composition may really crystallise or unmix. VASP then calculated the cells in r²SCAN+rVV10 at one k-point, without spin. A cell counts as relaxed if no force is over 0.15 eV/Å. A learned potential proposes how the ions follow a strain or a field, and directions in which it slides are pinned. That can leave one cell's modulus a fifth too high. The moduli are Voigt's averages, an upper bound. Neighbours are counted within 1.32 times the cation's usual distance to its three nearest anions, and their means are over the cations. The mean bond length averages each kind of bond's median. The formation energy is from the elements' crystals and molecules, whose runs had their own cutoff and k-meshes, with no correction. The electrons' responses are plain r²SCAN's. The spectrum is of independent electrons on a finer mesh, with the empty bands raised by HSE06's shift. Tauc's line is fitted where α is 30,000 to 200,000 per cm, and no gap is given where it ends well below the cells' lowest transitions. The index is at 633 nm, from ε∞ in a finite field, with that spectrum's dispersion.", "check_against_measurements": {"summary": "Against measurements on dense films and bulk glasses of oxides and oxynitrides, this method's mean error, and its root-mean-square error in a change, were: density 1% low and 5% (45 cases); Young's modulus 18% low and 21% (29 cases); index 1% high and 3% (34 cases); dielectric constant κ 3% low and 37% (76 cases); Tauc gap 13% low and 23% (31 cases, and 1 with no value). Over amorphous materials of all sorts, they were 1% high and 2% for 50 bond lengths, and 1% high and 13% for 53 coordination numbers. No formation energy or thermal conductivity was compared.", "properties": {"density": {"bar": "met", "least_change_taken_as_resolved": "12%"}, "Young's modulus": {"bar": "missed, with an error in a change of 21% (23% among films), against a bar of 11% and 64% for predicting no change", "least_change_taken_as_resolved": "26%"}, "refractive index": {"bar": "missed, with an error in a change of 4.1% among films, against a bar of 3.5% and 19% for predicting no change", "least_change_taken_as_resolved": "7%"}, "dielectric constant κ": {"bar": "missed, with an error in a change of 37% (45% among films), against a bar of 15% and 90% for predicting no change", "least_change_taken_as_resolved": "57%"}, "Tauc gap": {"bar": "missed, with an error in a change of 23%, against a bar of 9% and 39% for predicting no change", "least_change_taken_as_resolved": "26%"}, "mean bond length": {"bar": "missed, with an error in a change of 2.7% among films, against a bar of 2% and 22% for predicting no change", "least_change_taken_as_resolved": "4%"}, "mean coordination number": {"bar": "missed, with an error in a change of 13% (15% among films), against a bar of 10% and 69% for predicting no change", "least_change_taken_as_resolved": "17%"}}}, "atoms_in_the_cell": {"Hf": 19, "O": 66, "Sc": 2, "Ta": 10}, "density_g_per_cm3": 8.928, "youngs_modulus_gpa": 155.141, "mean_coordination": 6.419, "mean_bond_length_angstrom": 2.08, "formation_energy_ev_per_atom": -3.494, "static_dielectric_constant": 20.129, "refractive_index": 2.143, "tauc_gap_ev": 4.887, "bulk_modulus_gpa": 126.91, "shear_modulus_gpa": 59.842, "electronic_dielectric_constant": 4.438, "hse06_gap_between_levels_at_gamma_ev": 4.946, "failures": [], "structure_from_the_learned_potential": {"cubic_cell_side_angstrom": 10.648, "positions_angstrom": {"Hf": [[0.051, 8.992, 3.699], [8.059, 10.068, 2.285], [2.982, 3.827, 10.46], [2.118, 7.134, 1.36], [5.615, 8.043, 3.313], [6.67, 0.605, 5.108], [5.847, 2.049, 7.924], [5.35, 8.91, 7.701], [7.833, 5.762, 8.274], [8.541, 2.762, 9.928], [5.443, 1.498, 0.576], [0.398, 1.512, 1.357], [0.314, 6.6, 6.455], [0.021, 6.014, 9.706], [7.977, 7.02, 1.285], [10.582, 4.866, 2.105], [4.396, 4.832, 2.612], [5.452, 6.199, 5.903], [2.716, 1.14, 8.877]], "O": [[0.831, 3.03, 2.807], [7.166, 0.259, 0.714], [6.719, 8.545, 1.708], [10.439, 2.618, 5.672], [10.565, 10.181, 5.335], [6.806, 9.217, 9.051], [1.647, 5.768, 2.661], [10.034, 0.053, 2.489], [3.517, 6.728, 6.747], [2.45, 3.343, 8.421], [7.569, 1.424, 3.129], [1.136, 4.703, 0.254], [10.394, 5.054, 4.177], [4.434, 4.34, 6.368], [1.183, 0.985, 7.584], [4.152, 7.986, 9.179], [1.29, 5.747, 8.168], [9.605, 1.099, 10.459], [7.193, 5.094, 6.148], [4.947, 0.436, 2.201], [1.539, 8.764, 2.337], [9.317, 2.322, 7.918], [1.654, 4.907, 5.918], [4.889, 1.258, 4.487], [1.8, 2.084, 10.553], [5.854, 6.303, 1.884], [6.081, 0.112, 6.989], [3.279, 3.842, 4.011], [2.047, 0.634, 2.128], [6.861, 6.726, 4.352], [3.888, 9.159, 3.591], [3.516, 9.946, 7.816], [2.199, 2.017, 5.252], [6.038, 3.857, 3.219], [4.263, 6.483, 4.058], [1.181, 8.241, 7.387], [4.223, 3.172, 1.299], [3.986, 1.786, 7.122], [9.318, 10.244, 8.106], [7.113, 1.301, 9.28], [6.454, 2.578, 6.056], [1.174, 7.662, 4.855], [7.231, 3.691, 8.261], [3.931, 0.159, 10.626], [3.877, 8.185, 1.206], [7.142, 6.404, 10.162], [8.797, 8.908, 0.317], [6.989, 3.018, 0.742], [8.466, 1.209, 5.819], [9.175, 4.655, 9.609], [9.307, 7.213, 5.429], [5.181, 8.318, 5.708], [6.242, 6.932, 7.645], [9.441, 3.146, 1.394], [9.516, 6.886, 8.243], [10.029, 6.508, 0.945], [9.429, 4.897, 6.59], [9.071, 8.23, 2.872], [6.933, 9.626, 3.977], [1.636, 10.127, 9.676], [4.548, 2.348, 9.519], [1.524, 7.457, 10.13], [4.035, 5.239, 9.164], [8.372, 3.609, 4.44], [3.572, 5.629, 0.893], [8.422, 5.336, 2.597]], "Sc": [[3.127, 7.936, 5.06], [5.027, 6.752, 10.552]], "Ta": [[3.985, 2.574, 5.353], [1.116, 3.512, 4.686], [8.23, 10.191, 9.73], [7.681, 3.226, 2.602], [3.426, 10.1, 1.804], [2.98, 4.977, 7.593], [8.415, 3.176, 6.415], [10.208, 0.671, 6.798], [2.317, 8.699, 8.775], [8.491, 5.696, 4.704]]}}, "structure_relaxed_by_dft": {"cubic_cell_side_angstrom": 10.568, "positions_angstrom": {"Hf": [[0.058, 8.91, 3.644], [7.95, 9.959, 2.269], [2.977, 3.832, 10.411], [2.092, 7.035, 1.391], [5.413, 7.993, 3.291], [6.623, 0.568, 5.065], [5.808, 2.031, 7.885], [5.39, 8.784, 7.598], [7.783, 5.747, 8.188], [8.493, 2.753, 9.838], [5.382, 1.467, 0.61], [0.34, 1.495, 1.377], [0.348, 6.528, 6.283], [0.009, 6.023, 9.613], [7.905, 6.967, 1.302], [10.497, 4.824, 2.085], [4.352, 4.797, 2.616], [5.357, 6.131, 5.766], [2.655, 1.213, 8.875]], "O": [[0.79, 3.001, 2.791], [7.111, 0.254, 0.696], [6.612, 8.451, 1.692], [10.374, 2.62, 5.651], [0.014, 10.135, 5.26], [6.801, 9.113, 8.981], [1.696, 5.625, 2.673], [9.918, 0.052, 2.489], [3.507, 6.732, 6.766], [2.414, 3.348, 8.397], [7.478, 1.392, 3.121], [1.129, 4.694, 0.258], [10.342, 5.091, 4.177], [4.391, 4.279, 6.343], [1.205, 1.004, 7.534], [4.208, 8.069, 9.178], [1.25, 5.718, 8.066], [9.552, 1.082, 10.371], [7.108, 5.02, 6.041], [4.928, 0.352, 2.203], [1.467, 8.747, 2.187], [9.264, 2.337, 7.869], [1.695, 4.886, 5.857], [4.803, 1.144, 4.477], [1.752, 2.087, 10.496], [5.837, 6.173, 1.828], [6.047, 0.086, 6.949], [3.232, 3.731, 4.0], [2.013, 0.689, 2.174], [6.802, 6.7, 4.262], [3.691, 9.163, 3.675], [3.447, 9.539, 7.281], [2.159, 1.952, 5.25], [5.966, 3.791, 3.259], [4.258, 6.346, 3.999], [1.194, 8.162, 7.218], [4.155, 3.1, 1.329], [3.929, 1.685, 7.127], [9.282, 10.176, 8.01], [7.102, 1.276, 9.183], [6.36, 2.541, 5.989], [1.256, 7.637, 4.749], [7.166, 3.672, 8.186], [3.853, 0.17, 10.554], [3.893, 8.077, 1.369], [7.097, 6.376, 10.061], [8.748, 8.836, 0.345], [6.916, 2.995, 0.735], [8.406, 1.207, 5.773], [9.108, 4.648, 9.543], [9.239, 7.218, 5.368], [5.143, 8.235, 5.574], [6.215, 6.879, 7.509], [9.366, 3.114, 1.366], [9.429, 6.896, 8.188], [10.014, 6.499, 0.969], [9.339, 4.901, 6.551], [8.98, 8.131, 2.857], [6.831, 9.514, 3.95], [1.696, 10.017, 9.485], [4.527, 2.36, 9.477], [1.602, 7.369, 10.03], [4.028, 5.245, 9.11], [8.353, 3.579, 4.385], [3.556, 5.587, 0.889], [8.365, 5.266, 2.559]], "Sc": [[3.001, 8.417, 5.498], [5.038, 6.72, 10.505]], "Ta": [[3.962, 2.491, 5.351], [1.165, 3.493, 4.632], [8.21, 10.108, 9.642], [7.602, 3.196, 2.585], [3.333, 10.017, 1.851], [2.96, 4.972, 7.545], [8.346, 3.171, 6.354], [10.167, 0.703, 6.71], [2.349, 8.555, 8.641], [8.406, 5.691, 4.649]]}}, "run_times": ["melt and quench on the learned potential PET-MAD-S 1.6 (with VASP's single points, to correct its pressure), 6 runs (96 to 103 atoms): 5,163 to 9,112 s each on 4 vCPUs (AMD EPYC, Intel Xeon).", "r²SCAN+rVV10 relaxation in VASP, 6 runs (96 to 103 atoms): 646 to 1,947 s each on 16 vCPUs (AMD EPYC, Intel Xeon).", "r²SCAN response to a field in VASP, 4 runs (97 to 103 atoms): 1,256 to 3,378 s each on 16 vCPUs (AMD EPYC, Intel Xeon).", "r²SCAN+rVV10 force constants in VASP, 4 runs (97 to 103 atoms): 620 to 742 s each on 16 vCPUs (AMD EPYC, Intel Xeon).", "r²SCAN+rVV10 elastic constants in VASP, 6 runs (96 to 103 atoms): 1,022 to 1,781 s each on 16 vCPUs (AMD EPYC, Intel Xeon).", "HSE06 levels in VASP, 4 runs (97 to 103 atoms): 222 to 370 s each on 16 vCPUs (AMD EPYC, Intel Xeon).", "r²SCAN optical spectrum in VASP, 4 runs (97 to 103 atoms): 426 to 1,022 s each on 16 vCPUs (AMD EPYC, Intel Xeon)."]}